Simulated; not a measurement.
{"formula": "Sc6Ir5Ag", "space_group": "Immm", "property": "orbital make-up of the electronic states", "method": {"name": "r²SCAN, with Löwdin's projections of the states", "program": "our DFT code", "known_error": "In our tests on 61 crystals, our DFT code and VASP agreed within 0.05 eV on a centre and 1 point on a share nine times in ten, but another choice of orbitals often changes a share by 10 to 60% of itself, and typically moves a centre by 0.1 eV, or by 0.3 for an early metal's d and 0.7 for a metal's p."}, "notes": ["Our DFT code projects the states on free atoms' orbitals, made orthogonal by Löwdin's method, and our own script averages over energy, so counts and shares are approximate.", "A shell's centre is the mean energy of the middle 80% of its filled states, over all its element's atoms, and its marks are the means around their 10% and 90% points. Its count includes its share of the bonds, so a formally empty shell has one too.", "Energies are from the Fermi level, and states are counted down to −12 eV, or −17 for Sc 3d. A shell may have gaps between its marks, so its centre is a mean and needn't be a level. Weight in a distant band can pull a mark far out, and the centre too.", "Densities of states are of both spins, and are converged to about 5%, except beside narrow peaks and in dips. Those at the Fermi level are averaged over about 0.1 eV, so beside a steep edge they take in its tail.", "The rest of the states lies in shells that aren't named, such as most elements' outer s, or in no orbital, as between the atoms. Most metals' empty p shells aren't projected on, so their neighbours' counts and shares take in part of that weight.", "The d shell of Sc is wide enough to take in part of the neighbours' states, so its weight in the filled states and at the Fermi level can be too high.", "These states are calculated without spin–orbit coupling, which would split Ir 5d."], "values": {"filled_shells": {"Sc 3d": {"electrons_per_atom": 1.9, "centre_eV": -2.8, "lower_mark_eV": -4.9, "upper_mark_eV": -0.6}, "Ir 5d": {"electrons_per_atom": 8.1, "centre_eV": -2.98, "lower_mark_eV": -4.3, "upper_mark_eV": -1.7}, "Ag 4d": {"electrons_per_atom": 9.7, "centre_eV": -5.78, "lower_mark_eV": -6.1, "upper_mark_eV": -4.5}}, "states_at_the_fermi_level_per_eV_per_atom": 0.38, "mean_states_per_eV_per_atom_in_ranges_from_the_fermi_level": {"−1.5 to 0 eV": 0.39, "−0.3 to 0 eV": 0.39, "0 to 0.3 eV": 0.38, "0 to 1.5 eV": 0.62}, "shares_at_the_fermi_level_percent": {"Sc 3d": 42, "Ir 5d": 23, "Ag 4d": 2, "the rest": 33}, "states_at_the_fermi_level_per_eV_per_atom_of_its_element": {"Sc 3d": 0.31, "Ir 5d": 0.21, "Ag 4d": 0.11}}, "structure": {"cell": {"a": 4.616, "b": 6.377, "c": 13.877}, "sites": [["Sc", "4g", 0, 0.2441, 0], ["Sc", "8l", 0, 0.2525, 0.3301], ["Ir", "2b", 0, 0.5, 0.5], ["Ir", "4i", 0, 0, 0.1656], ["Ir", "4j", 0.5, 0, 0.3338], ["Ag", "2c", 0.5, 0.5, 0]], "relaxed_in": "r²SCAN", "starting_structure": "a calculated one from the Alexandria database"}, "ground_state": {"method": "r²SCAN", "program": "our DFT code", "energy_above_hull_meV_per_atom": 19, "magnetic_order": "none"}, "notes_on_the_results": {"notes": ["Within 1.5 eV of the Fermi level the density of states, per eV and atom and averaged over about 0.1 eV, is highest (1.02) at the upper end of that range. Within 1.5 eV of the Fermi level it is lowest (0.29) at −0.50 eV."]}, "run_times": {"this_property": ["Our DFT code, r²SCAN single point with density of states (12 atoms, 8×8×8 k-mesh, 15×15×15 k-mesh for the density of states): 70 s on 16 vCPUs (AMD EPYC)."]}}